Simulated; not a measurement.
{"formula": "CoInTeO6", "space_group": "P312", "property": "relaxed structure and formation energy", "method": {"name": "r²SCAN+U (U = 2.3 eV on Co)", "program": "dft", "known_error": "On oxides and halides with a U in our tests, it missed measured formation enthalpies by 0.03 eV per atom and volumes by 1% on average. Its competing phases and elements may have used any of our builds. Put on one zero, their energies agreed within 0.13 meV per atom in nine of ten, but about one magnetic run in fifty ended in another state."}, "notes": ["A learned potential took the relaxation's first steps, and DFT finished it. No distortion of lower symmetry was looked for, except any that an order of spins or orbitals brings, so the crystal may be unstable against one.", "The values with spin–orbit coupling rest on a further run, with no atom moved. All the others leave it out.", "The hull is built from a list of measured and predicted phases of these elements, in the same method. Most of those were relaxed by a learned potential and then loosely by DFT, which in a few left the potential's cell as it was.", "The energies of the metals with a U, and of O₂, F₂ and Cl₂, each have a shift that is fitted to measured formation enthalpies.", "Our list of phases has no other structure of this formula, so none was compared.", "In a compound of low-spin Fe, Co or Ni without moments, the gap in r²SCAN+U can be too wide as well as too narrow."], "structure": {"cell": {"a": 4.982, "c": 4.623}, "sites": [["Co", "1a", 0, 0, 0], ["In", "1d", "1/3", "2/3", 0.5], ["Te", "1e", "2/3", "1/3", 0], ["O", "6l", 0.3301, 0.0239, 0.7729]], "relaxed_in": "r²SCAN+U (U = 2.3 eV on Co)", "before_relaxation": {"source": "a guess, made by putting other elements into another crystal's structure, and relaxing or resizing it with learned potentials", "space_group": "P312", "cell": {"a": 4.962, "c": 4.664}, "sites": [["Co", "1a", 0, 0, 0], ["In", "1d", "1/3", "2/3", 0.5], ["Te", "1e", "2/3", "1/3", 0], ["O", "6l", 0.3297, 0.0249, 0.7738]]}}, "values": {"formation_energy_eV_per_atom": -1.451, "energy_above_hull_meV_per_atom": 0, "band_gap_eV": 2.28, "gap_is_direct": false, "least_direct_gap_eV": 2.73, "density_g_per_cm3": 6.64, "volume_Å3_per_atom": 11.04, "magnetic_order": "none", "formation_energy_with_spin_orbit_eV_per_atom": -1.443, "band_gap_with_spin_orbit_eV": 2.28, "least_direct_gap_with_spin_orbit_eV": 2.73, "dimensions_of_bonding": 3, "is_polar": false, "nearest_neighbours_Å": {"Co–O": 1.9, "Te–O": 1.93, "In–O": 2.19}, "neighbours": {"Co": "6 O at 1.90 Å [CoO₆ octahedron, angles 83 to 93°]", "In": "6 O at 2.19 Å [InO₆ octahedron]", "Te": "6 O at 1.93 Å [TeO₆ octahedron, angles 82 to 93°]", "O": "1 Co at 1.90 Å, 1 Te at 1.93 Å (Co–O–Te 97°) and 1 In at 2.19 Å"}, "shortest_distances_of_other_pairs_Å": {"Co–In": 3.69}, "lowest_mixture_of_other_formulas": [{"formula": "In2TeO6", "space_group": "P321", "share_of_atoms": 0.5, "formation_energy_eV_per_atom": -1.68, "structure_is_from": "the Materials Project"}, {"formula": "CoTeO4", "space_group": "P2_1/c", "share_of_atoms": 0.333, "formation_energy_eV_per_atom": -1.258, "structure_is_from": "the Materials Project"}, {"formula": "Co3O4", "space_group": "Fd-3m", "share_of_atoms": 0.13, "formation_energy_eV_per_atom": -1.309, "structure_is_from": "the Materials Project"}, {"formula": "O2", "share_of_atoms": 0.037}], "energy_above_that_mixture_meV_per_atom": -22}, "notes_on_the_results": {"notes": ["Through its 6 O, Co shares edges with 3 Te, and corners with 6 In. Through its 6 O, In shares corners with 6 Co and 6 Te. Through its 6 O, Te shares edges with 3 Co, and corners with 6 In.", "The formation energy is relative to Co's fitted energy, tetragonal In, trigonal Te and O₂'s fitted energy.", "The relaxed crystal is itself among the listed phases, one built by analogy with a form of TlCoTeO₆.", "This is the lowest state found from five collinear starts. With the two compared states relaxed and with the full k-points, this state lies 595 meV per Co below parallel spins. Of the final runs with clear moments, the lowest is antiferromagnetic, with moments of up to 3.0 μB, and lies 590 meV per Co above the ground state.", "Occupations of the d shells' natural orbitals, out of 1 for each spin, with U = 2.3 eV on Co: Co, 0.99 × 3, 0.32 × 2 in both spins.", "A run that starts from free atoms' orbitals, with high parallel spins, ends instead in a metal with moments of 1.9 μB. That lies 115 meV per atom above the lowest state that a search of the orbitals finds, with both on a starting guess that a learned potential had relaxed and DFT hadn't.", "The band gap is indirect, from a point near k = (0.67, −0.33, 0.33) to Γ. The least direct gap lies at Γ. Here k is in the reciprocal axes of the conventional cell."]}, "run_times": {"relaxation_and_ground_state": ["The learned potential PET-OMat, first guess at the structure, which DFT may not use (9 atoms): 8 s on 4 vCPUs (Intel Xeon).", "r²SCAN+U single point, 2 runs (9 atoms, 96 k-points, spin-polarised): 17 to 57 s each on 4 vCPUs (AMD EPYC).", "r²SCAN+U search for the lowest filling of the orbitals, 2 runs (9 atoms, spin-polarised, light settings): 64 s (36 k-points) and 3.9 min (3×3×3 k-mesh) on 4 vCPUs (AMD EPYC).", "r²SCAN+U single point, 15 runs: from 5 s (9 atoms, 80 k-points, light settings) to 35 s (18 atoms, 108 k-points, spin-polarised, light settings) on 4 vCPUs (AMD EPYC), summing to 4.9 min.", "r²SCAN+U single point, 2 runs (18 atoms, 96 k-points, spin-polarised, light settings): 12 to 13 s each on 16 vCPUs (AMD EPYC).", "r²SCAN+U relaxation (9 atoms, 96 k-points, 5 steps): 12 s on 4 vCPUs (AMD EPYC).", "r²SCAN+U relaxation, 6 runs (spin-polarised): from 17 s (9 atoms, 360 k-points, 2 steps) to 36 s (18 atoms, 108 k-points, 8 steps) on 16 vCPUs (AMD EPYC), summing to 2.8 min.", "r²SCAN+U single point with band energies, 2 runs (9 atoms, 8×8×8 k-mesh): 10 s (bands at 9 k-points) and 16 s (bands at 107 k-points) on 4 vCPUs (AMD EPYC).", "r²SCAN+U+SOC single point with band energies (9 atoms, 80 k-points, bands at 10 k-points): 27 s on 4 vCPUs (AMD EPYC).", "Together these used 1.7 vCPU-hours."]}}